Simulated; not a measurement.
{"series": "On GaF₃(01-12) at its fivefold site, one Ga atom takes one H after another", "what_changes": "their number", "about": "These values are gathered from the members' own records, and the series may have further members that aren't given here. A pair of members is compared in the methods that have both. The methods disagree on it if two put it in opposite orders, each by more than any stated margin, and it's otherwise too close to tell if one is within that margin. Signs are counted likewise. A percentage is null where the mean size is within the margin. Agreement between methods doesn't show that they're right.", "quantities": [{"quantity": "the energy to take up the last ligand from its acid, in eV", "methods_and_checks": ["A model of a step in thermal atomic layer etching. Materials and reagents are varied systematically, so this pair needn't be a known or workable etch. Each value is the energy of its equation's right side less the left, so a large positive one is a very unfavourable step. What isn't in square brackets is a gas. Each gas is the one written molecule, though some would condense or form dimers, as those of Al and Ga do strongly. Plane-wave PAW DFT, with no zero-point terms. Learned potentials proposed the structures, r²SCAN+rVV10 converged them, and any other method is a single point on those. RPBE has no dispersion term, so can put a state that dispersion binds, as it does a large adsorbed molecule, far too high. This sort missed our check against the temperatures at which chlorosilanes and TiCl₄ begin to etch fluoride powders, which tests only an order. Over 17 cases, the energy of an atom's whole removal from one flat face in r²SCAN+rVV10 put 28 of 38 like pairs (74%) in the measured order, where the mark was 75% and chance gives 50%. Those cases rest on seven slabs, and no other ligand or sort of surface was tested. With two or more ligands on the atom, one search alone can miss a far lower form. "], "members": [{"member": "1", "note": "[surface] + H₂ → [Ga with 1 H] + HF. By a learned potential, the surface with 1 H on its Ga atom and 1 F fewer is metastable by about 2.8 eV.", "r²SCAN+rVV10": 1.38, "HSE06-D3(BJ)": 1.12, "rev-vdW-DF2": 1.1, "RPBE": 0.85, "ωB97M-V": 1.29}, {"member": "2", "note": "[Ga with 1 H] + H₂ → [Ga with 2 H] + HF. By a learned potential, the surface with 2 H on its Ga atom and 2 F fewer is metastable by about 2.9 eV.", "r²SCAN+rVV10": 1.41, "HSE06-D3(BJ)": 1.21, "rev-vdW-DF2": 1.19, "RPBE": 1.08, "ωB97M-V": 1.29}, {"member": "3", "note": "[Ga with 2 H] + H₂ → [Ga with 3 H] + HF. By a learned potential, the surface with 3 H on its Ga atom and 3 F fewer is metastable by about 3.1 eV.", "r²SCAN+rVV10": 1.4, "HSE06-D3(BJ)": 1.12, "rev-vdW-DF2": 1.13, "RPBE": 0.83, "ωB97M-V": 1.34}], "agreement": {"margin": 0.03, "all methods but RPBE": {"on_each_member's_sign": {"agree": 3, "disagree": 0}, "on_each_pair's_order": {"agree": 0, "disagree": 1, "too_close_to_tell": 2}}, "all methods": {"on_each_member's_sign": {"agree": 3, "disagree": 0}, "on_each_pair's_order": {"agree": 0, "disagree": 1, "too_close_to_tell": 2}}, "HSE06-D3(BJ) against r²SCAN+rVV10": {"on_each_member's_sign": {"agree": 3, "disagree": 0}, "on_each_pair's_order": {"agree": 0, "disagree": 0, "too_close_to_tell": 3}, "mean_difference": -0.247, "mean_absolute_difference_as_percent_of_the_mean_size": 17.7, "mean_absolute_difference_in_changes_between_members_as_percent_of_their_mean_size": null}, "rev-vdW-DF2 against r²SCAN+rVV10": {"on_each_member's_sign": {"agree": 3, "disagree": 0}, "on_each_pair's_order": {"agree": 0, "disagree": 0, "too_close_to_tell": 3}, "mean_difference": -0.257, "mean_absolute_difference_as_percent_of_the_mean_size": 18.4, "mean_absolute_difference_in_changes_between_members_as_percent_of_their_mean_size": null}, "ωB97M-V against r²SCAN+rVV10": {"on_each_member's_sign": {"agree": 3, "disagree": 0}, "on_each_pair's_order": {"agree": 0, "disagree": 0, "too_close_to_tell": 3}, "mean_difference": -0.09, "mean_absolute_difference_as_percent_of_the_mean_size": 6.4, "mean_absolute_difference_in_changes_between_members_as_percent_of_their_mean_size": null}, "RPBE against r²SCAN+rVV10": {"on_each_member's_sign": {"agree": 3, "disagree": 0}, "on_each_pair's_order": {"agree": 0, "disagree": 0, "too_close_to_tell": 3}, "mean_difference": -0.477, "mean_absolute_difference_as_percent_of_the_mean_size": 34.1, "mean_absolute_difference_in_changes_between_members_as_percent_of_their_mean_size": null}}}, {"quantity": "the energy for the atom to leave with its ligands, in eV", "methods_and_checks": ["A model of a step in thermal atomic layer etching. Materials and reagents are varied systematically, so this pair needn't be a known or workable etch. Each value is the energy of its equation's right side less the left, so a large positive one is a very unfavourable step. What isn't in square brackets is a gas. Each gas is the one written molecule, though some would condense or form dimers, as those of Al and Ga do strongly. Plane-wave PAW DFT, with no zero-point terms. Learned potentials proposed the structures, r²SCAN+rVV10 converged them, and any other method is a single point on those. RPBE has no dispersion term, so can put a state that dispersion binds, as it does a large adsorbed molecule, far too high. This sort missed our check against the temperatures at which chlorosilanes and TiCl₄ begin to etch fluoride powders, which tests only an order. Over 17 cases, the energy of an atom's whole removal from one flat face in r²SCAN+rVV10 put 28 of 38 like pairs (74%) in the measured order, where the mark was 75% and chance gives 50%. Those cases rest on seven slabs, and no other ligand or sort of surface was tested. With two or more ligands on the atom, one search alone can miss a far lower form. "], "members": [{"member": "1", "note": "[Ga with 1 H] → [vacancy] + GaHF₂. By a learned potential, the surface with 1 H on its Ga atom and 1 F fewer is metastable by about 2.8 eV. In r²SCAN+rVV10 the vacancy can heal by 1.1 eV.", "r²SCAN+rVV10": 3.69, "HSE06-D3(BJ)": 3.3, "rev-vdW-DF2": 2.89, "RPBE": 1.65, "ωB97M-V": 3.47}, {"member": "2", "note": "[Ga with 2 H] → [vacancy] + GaH₂F. By a learned potential, the surface with 2 H on its Ga atom and 2 F fewer is metastable by about 2.9 eV. In r²SCAN+rVV10 the vacancy can heal by 1.1 eV.", "r²SCAN+rVV10": 3.02, "HSE06-D3(BJ)": 2.68, "rev-vdW-DF2": 2.39, "RPBE": 1.19, "ωB97M-V": 2.81}, {"member": "3", "note": "[Ga with 3 H] → [vacancy] + GaH₃. By a learned potential, the surface with 3 H on its Ga atom and 3 F fewer is metastable by about 3.1 eV. In r²SCAN+rVV10 the vacancy can heal by 1.1 eV.", "r²SCAN+rVV10": 2.53, "HSE06-D3(BJ)": 2.31, "rev-vdW-DF2": 2.15, "RPBE": 1.17, "ωB97M-V": 2.27}], "agreement": {"margin": 0.03, "all methods but RPBE": {"on_each_member's_sign": {"agree": 3, "disagree": 0}, "on_each_pair's_order": {"agree": 3, "disagree": 0}}, "all methods": {"on_each_member's_sign": {"agree": 3, "disagree": 0}, "on_each_pair's_order": {"agree": 2, "disagree": 0, "too_close_to_tell": 1}}, "HSE06-D3(BJ) against r²SCAN+rVV10": {"on_each_member's_sign": {"agree": 3, "disagree": 0}, "on_each_pair's_order": {"agree": 3, "disagree": 0}, "mean_difference": -0.317, "mean_absolute_difference_as_percent_of_the_mean_size": 10.3, "mean_absolute_difference_in_changes_between_members_as_percent_of_their_mean_size": 14.7}, "rev-vdW-DF2 against r²SCAN+rVV10": {"on_each_member's_sign": {"agree": 3, "disagree": 0}, "on_each_pair's_order": {"agree": 3, "disagree": 0}, "mean_difference": -0.603, "mean_absolute_difference_as_percent_of_the_mean_size": 19.6, "mean_absolute_difference_in_changes_between_members_as_percent_of_their_mean_size": 36.2}, "ωB97M-V against r²SCAN+rVV10": {"on_each_member's_sign": {"agree": 3, "disagree": 0}, "on_each_pair's_order": {"agree": 3, "disagree": 0}, "mean_difference": -0.23, "mean_absolute_difference_as_percent_of_the_mean_size": 7.5, "mean_absolute_difference_in_changes_between_members_as_percent_of_their_mean_size": 4.3}, "RPBE against r²SCAN+rVV10": {"on_each_member's_sign": {"agree": 3, "disagree": 0}, "on_each_pair's_order": {"agree": 2, "disagree": 0, "too_close_to_tell": 1}, "mean_difference": -1.74, "mean_absolute_difference_as_percent_of_the_mean_size": 56.6, "mean_absolute_difference_in_changes_between_members_as_percent_of_their_mean_size": 58.6}}}, {"quantity": "the energy of the whole removal from this site, in eV", "methods_and_checks": ["A model of a step in thermal atomic layer etching. Materials and reagents are varied systematically, so this pair needn't be a known or workable etch. Each value is the energy of its equation's right side less the left, so a large positive one is a very unfavourable step. What isn't in square brackets is a gas. Each gas is the one written molecule, though some would condense or form dimers, as those of Al and Ga do strongly. Plane-wave PAW DFT, with no zero-point terms. Learned potentials proposed the structures, r²SCAN+rVV10 converged them, and any other method is a single point on those. RPBE has no dispersion term, so can put a state that dispersion binds, as it does a large adsorbed molecule, far too high. This sort missed our check against the temperatures at which chlorosilanes and TiCl₄ begin to etch fluoride powders, which tests only an order. Over 17 cases, the energy of an atom's whole removal from one flat face in r²SCAN+rVV10 put 28 of 38 like pairs (74%) in the measured order, where the mark was 75% and chance gives 50%. Those cases rest on seven slabs, and no other ligand or sort of surface was tested. With two or more ligands on the atom, one search alone can miss a far lower form. "], "members": [{"member": "1", "note": "[surface] + H₂ → [vacancy] + GaHF₂ + HF. In r²SCAN+rVV10 the vacancy can heal by 1.1 eV.", "r²SCAN+rVV10": 5.07, "HSE06-D3(BJ)": 4.42, "rev-vdW-DF2": 3.99, "RPBE": 2.5, "ωB97M-V": 4.76}, {"member": "2", "note": "[surface] + 2 H₂ → [vacancy] + GaH₂F + 2 HF. In r²SCAN+rVV10 the vacancy can heal by 1.1 eV.", "r²SCAN+rVV10": 5.81, "HSE06-D3(BJ)": 5.0, "rev-vdW-DF2": 4.68, "RPBE": 3.12, "ωB97M-V": 5.4}, {"member": "3", "note": "[surface] + 3 H₂ → [vacancy] + GaH₃ + 3 HF. In r²SCAN+rVV10 the vacancy can heal by 1.1 eV.", "r²SCAN+rVV10": 6.71, "HSE06-D3(BJ)": 5.75, "rev-vdW-DF2": 5.58, "RPBE": 3.93, "ωB97M-V": 6.2}], "agreement": {"margin": 0.03, "all methods but RPBE": {"on_each_member's_sign": {"agree": 3, "disagree": 0}, "on_each_pair's_order": {"agree": 3, "disagree": 0}}, "all methods": {"on_each_member's_sign": {"agree": 3, "disagree": 0}, "on_each_pair's_order": {"agree": 3, "disagree": 0}}, "HSE06-D3(BJ) against r²SCAN+rVV10": {"on_each_member's_sign": {"agree": 3, "disagree": 0}, "on_each_pair's_order": {"agree": 3, "disagree": 0}, "mean_difference": -0.807, "mean_absolute_difference_as_percent_of_the_mean_size": 13.8, "mean_absolute_difference_in_changes_between_members_as_percent_of_their_mean_size": 18.9}, "rev-vdW-DF2 against r²SCAN+rVV10": {"on_each_member's_sign": {"agree": 3, "disagree": 0}, "on_each_pair's_order": {"agree": 3, "disagree": 0}, "mean_difference": -1.11, "mean_absolute_difference_as_percent_of_the_mean_size": 19.0, "mean_absolute_difference_in_changes_between_members_as_percent_of_their_mean_size": 3.0}, "ωB97M-V against r²SCAN+rVV10": {"on_each_member's_sign": {"agree": 3, "disagree": 0}, "on_each_pair's_order": {"agree": 3, "disagree": 0}, "mean_difference": -0.41, "mean_absolute_difference_as_percent_of_the_mean_size": 7.0, "mean_absolute_difference_in_changes_between_members_as_percent_of_their_mean_size": 12.2}, "RPBE against r²SCAN+rVV10": {"on_each_member's_sign": {"agree": 3, "disagree": 0}, "on_each_pair's_order": {"agree": 3, "disagree": 0}, "mean_difference": -2.68, "mean_absolute_difference_as_percent_of_the_mean_size": 45.7, "mean_absolute_difference_in_changes_between_members_as_percent_of_their_mean_size": 12.8}}}, {"quantity": "the energy of the whole removal from the bulk crystal, in eV", "methods_and_checks": ["A model of a step in thermal atomic layer etching. Materials and reagents are varied systematically, so this pair needn't be a known or workable etch. Each value is the energy of its equation's right side less the left, so a large positive one is a very unfavourable step. What isn't in square brackets is a gas. Each gas is the one written molecule, though some would condense or form dimers, as those of Al and Ga do strongly. Plane-wave PAW DFT, with no zero-point terms. Learned potentials proposed the structures, r²SCAN+rVV10 converged them, and any other method is a single point on those. RPBE has no dispersion term, so can put a state that dispersion binds, as it does a large adsorbed molecule, far too high. This sort missed our check against the temperatures at which chlorosilanes and TiCl₄ begin to etch fluoride powders, which tests only an order. Over 17 cases, the energy of an atom's whole removal from one flat face in r²SCAN+rVV10 put 28 of 38 like pairs (74%) in the measured order, where the mark was 75% and chance gives 50%. Those cases rest on seven slabs, and no other ligand or sort of surface was tested. With two or more ligands on the atom, one search alone can miss a far lower form. "], "members": [{"member": "1", "note": "[Ga's share of the crystal] + H₂ → GaHF₂ + HF.", "r²SCAN+rVV10": 3.24, "HSE06-D3(BJ)": 2.72, "rev-vdW-DF2": 2.47, "RPBE": 1.36, "ωB97M-V": 2.97}, {"member": "2", "note": "[Ga's share of the crystal] + 2 H₂ → GaH₂F + 2 HF.", "r²SCAN+rVV10": 3.98, "HSE06-D3(BJ)": 3.3, "rev-vdW-DF2": 3.16, "RPBE": 1.98, "ωB97M-V": 3.6}, {"member": "3", "note": "[Ga's share of the crystal] + 3 H₂ → GaH₃ + 3 HF.", "r²SCAN+rVV10": 4.88, "HSE06-D3(BJ)": 4.05, "rev-vdW-DF2": 4.06, "RPBE": 2.79, "ωB97M-V": 4.4}], "agreement": {"margin": 0.03, "all methods but RPBE": {"on_each_member's_sign": {"agree": 3, "disagree": 0}, "on_each_pair's_order": {"agree": 3, "disagree": 0}}, "all methods": {"on_each_member's_sign": {"agree": 3, "disagree": 0}, "on_each_pair's_order": {"agree": 3, "disagree": 0}}, "HSE06-D3(BJ) against r²SCAN+rVV10": {"on_each_member's_sign": {"agree": 3, "disagree": 0}, "on_each_pair's_order": {"agree": 3, "disagree": 0}, "mean_difference": -0.677, "mean_absolute_difference_as_percent_of_the_mean_size": 16.8, "mean_absolute_difference_in_changes_between_members_as_percent_of_their_mean_size": 18.9}, "rev-vdW-DF2 against r²SCAN+rVV10": {"on_each_member's_sign": {"agree": 3, "disagree": 0}, "on_each_pair's_order": {"agree": 3, "disagree": 0}, "mean_difference": -0.803, "mean_absolute_difference_as_percent_of_the_mean_size": 19.9, "mean_absolute_difference_in_changes_between_members_as_percent_of_their_mean_size": 3.0}, "ωB97M-V against r²SCAN+rVV10": {"on_each_member's_sign": {"agree": 3, "disagree": 0}, "on_each_pair's_order": {"agree": 3, "disagree": 0}, "mean_difference": -0.377, "mean_absolute_difference_as_percent_of_the_mean_size": 9.3, "mean_absolute_difference_in_changes_between_members_as_percent_of_their_mean_size": 12.8}, "RPBE against r²SCAN+rVV10": {"on_each_member's_sign": {"agree": 3, "disagree": 0}, "on_each_pair's_order": {"agree": 3, "disagree": 0}, "mean_difference": -1.99, "mean_absolute_difference_as_percent_of_the_mean_size": 49.3, "mean_absolute_difference_in_changes_between_members_as_percent_of_their_mean_size": 12.8}}}, {"quantity": "the energy to take up the last ligand from another reagent, in eV", "methods_and_checks": ["A model of a step in thermal atomic layer etching. Materials and reagents are varied systematically, so this pair needn't be a known or workable etch. Each value is the energy of its equation's right side less the left, so a large positive one is a very unfavourable step. What isn't in square brackets is a gas. Each gas is the one written molecule, though some would condense or form dimers, as those of Al and Ga do strongly. Plane-wave PAW DFT, with no zero-point terms. Learned potentials proposed the structures, r²SCAN+rVV10 converged them, and any other method is a single point on those. RPBE has no dispersion term, so can put a state that dispersion binds, as it does a large adsorbed molecule, far too high. This sort missed our check against the temperatures at which chlorosilanes and TiCl₄ begin to etch fluoride powders, which tests only an order. Over 17 cases, the energy of an atom's whole removal from one flat face in r²SCAN+rVV10 put 28 of 38 like pairs (74%) in the measured order, where the mark was 75% and chance gives 50%. Those cases rest on seven slabs, and no other ligand or sort of surface was tested. With two or more ligands on the atom, one search alone can miss a far lower form. "], "members": [{"member": "1", "note": "[surface] + SiH₄ → [Ga with 1 H] + SiH₃F. By a learned potential, the surface with 1 H on its Ga atom and 1 F fewer is metastable by about 2.8 eV.", "r²SCAN+rVV10": 0.22, "HSE06-D3(BJ)": 0.12, "rev-vdW-DF2": 0.0, "RPBE": -0.12, "ωB97M-V": 0.19}, {"member": "2", "note": "[Ga with 1 H] + SiH₄ → [Ga with 2 H] + SiH₃F. By a learned potential, the surface with 2 H on its Ga atom and 2 F fewer is metastable by about 2.9 eV.", "r²SCAN+rVV10": 0.25, "HSE06-D3(BJ)": 0.21, "rev-vdW-DF2": 0.09, "RPBE": 0.11, "ωB97M-V": 0.19}, {"member": "3", "note": "[Ga with 2 H] + SiH₄ → [Ga with 3 H] + SiH₃F. By a learned potential, the surface with 3 H on its Ga atom and 3 F fewer is metastable by about 3.1 eV.", "r²SCAN+rVV10": 0.24, "HSE06-D3(BJ)": 0.12, "rev-vdW-DF2": 0.03, "RPBE": -0.14, "ωB97M-V": 0.24}], "agreement": {"margin": 0.03, "all methods but RPBE": {"on_each_member's_sign": {"agree": 1, "disagree": 0, "too_close_to_tell": 2}, "on_each_pair's_order": {"agree": 0, "disagree": 1, "too_close_to_tell": 2}}, "all methods": {"on_each_member's_sign": {"agree": 1, "disagree": 2}, "on_each_pair's_order": {"agree": 0, "disagree": 1, "too_close_to_tell": 2}}, "HSE06-D3(BJ) against r²SCAN+rVV10": {"on_each_member's_sign": {"agree": 3, "disagree": 0}, "on_each_pair's_order": {"agree": 0, "disagree": 0, "too_close_to_tell": 3}, "mean_difference": -0.0867, "mean_absolute_difference_as_percent_of_the_mean_size": 36.6, "mean_absolute_difference_in_changes_between_members_as_percent_of_their_mean_size": null}, "rev-vdW-DF2 against r²SCAN+rVV10": {"on_each_member's_sign": {"agree": 1, "disagree": 0, "too_close_to_tell": 2}, "on_each_pair's_order": {"agree": 0, "disagree": 0, "too_close_to_tell": 3}, "mean_difference": -0.197, "mean_absolute_difference_as_percent_of_the_mean_size": 83.1, "mean_absolute_difference_in_changes_between_members_as_percent_of_their_mean_size": null}, "ωB97M-V against r²SCAN+rVV10": {"on_each_member's_sign": {"agree": 3, "disagree": 0}, "on_each_pair's_order": {"agree": 0, "disagree": 0, "too_close_to_tell": 3}, "mean_difference": -0.03, "mean_absolute_difference_as_percent_of_the_mean_size": 12.7, "mean_absolute_difference_in_changes_between_members_as_percent_of_their_mean_size": null}, "RPBE against r²SCAN+rVV10": {"on_each_member's_sign": {"agree": 1, "disagree": 2}, "on_each_pair's_order": {"agree": 0, "disagree": 0, "too_close_to_tell": 3}, "mean_difference": -0.287, "mean_absolute_difference_as_percent_of_the_mean_size": 121.1, "mean_absolute_difference_in_changes_between_members_as_percent_of_their_mean_size": null}}}, {"quantity": "the energy of the whole removal from this site by that reagent, in eV", "methods_and_checks": ["A model of a step in thermal atomic layer etching. Materials and reagents are varied systematically, so this pair needn't be a known or workable etch. Each value is the energy of its equation's right side less the left, so a large positive one is a very unfavourable step. What isn't in square brackets is a gas. Each gas is the one written molecule, though some would condense or form dimers, as those of Al and Ga do strongly. Plane-wave PAW DFT, with no zero-point terms. Learned potentials proposed the structures, r²SCAN+rVV10 converged them, and any other method is a single point on those. RPBE has no dispersion term, so can put a state that dispersion binds, as it does a large adsorbed molecule, far too high. This sort missed our check against the temperatures at which chlorosilanes and TiCl₄ begin to etch fluoride powders, which tests only an order. Over 17 cases, the energy of an atom's whole removal from one flat face in r²SCAN+rVV10 put 28 of 38 like pairs (74%) in the measured order, where the mark was 75% and chance gives 50%. Those cases rest on seven slabs, and no other ligand or sort of surface was tested. With two or more ligands on the atom, one search alone can miss a far lower form. "], "members": [{"member": "1", "note": "[surface] + SiH₄ → [vacancy] + GaHF₂ + SiH₃F. In r²SCAN+rVV10 the vacancy can heal by 1.1 eV.", "r²SCAN+rVV10": 3.92, "HSE06-D3(BJ)": 3.42, "rev-vdW-DF2": 2.89, "RPBE": 1.53, "ωB97M-V": 3.66}, {"member": "2", "note": "[surface] + 2 SiH₄ → [vacancy] + GaH₂F + 2 SiH₃F. In r²SCAN+rVV10 the vacancy can heal by 1.1 eV.", "r²SCAN+rVV10": 3.49, "HSE06-D3(BJ)": 3.01, "rev-vdW-DF2": 2.48, "RPBE": 1.17, "ωB97M-V": 3.19}, {"member": "3", "note": "[surface] + 3 SiH₄ → [vacancy] + GaH₃ + 3 SiH₃F. In r²SCAN+rVV10 the vacancy can heal by 1.1 eV.", "r²SCAN+rVV10": 3.24, "HSE06-D3(BJ)": 2.75, "rev-vdW-DF2": 2.28, "RPBE": 1.01, "ωB97M-V": 2.89}], "agreement": {"margin": 0.03, "all methods but RPBE": {"on_each_member's_sign": {"agree": 3, "disagree": 0}, "on_each_pair's_order": {"agree": 3, "disagree": 0}}, "all methods": {"on_each_member's_sign": {"agree": 3, "disagree": 0}, "on_each_pair's_order": {"agree": 3, "disagree": 0}}, "HSE06-D3(BJ) against r²SCAN+rVV10": {"on_each_member's_sign": {"agree": 3, "disagree": 0}, "on_each_pair's_order": {"agree": 3, "disagree": 0}, "mean_difference": -0.49, "mean_absolute_difference_as_percent_of_the_mean_size": 13.8, "mean_absolute_difference_in_changes_between_members_as_percent_of_their_mean_size": 2.9}, "rev-vdW-DF2 against r²SCAN+rVV10": {"on_each_member's_sign": {"agree": 3, "disagree": 0}, "on_each_pair's_order": {"agree": 3, "disagree": 0}, "mean_difference": -1.0, "mean_absolute_difference_as_percent_of_the_mean_size": 28.2, "mean_absolute_difference_in_changes_between_members_as_percent_of_their_mean_size": 10.3}, "ωB97M-V against r²SCAN+rVV10": {"on_each_member's_sign": {"agree": 3, "disagree": 0}, "on_each_pair's_order": {"agree": 3, "disagree": 0}, "mean_difference": -0.303, "mean_absolute_difference_as_percent_of_the_mean_size": 8.5, "mean_absolute_difference_in_changes_between_members_as_percent_of_their_mean_size": 13.2}, "RPBE against r²SCAN+rVV10": {"on_each_member's_sign": {"agree": 3, "disagree": 0}, "on_each_pair's_order": {"agree": 3, "disagree": 0}, "mean_difference": -2.31, "mean_absolute_difference_as_percent_of_the_mean_size": 65.2, "mean_absolute_difference_in_changes_between_members_as_percent_of_their_mean_size": 23.5}}}]}